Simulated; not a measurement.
{"formula": "Gd2RuOsP2O2", "space_group": "P-4m2", "property": "relaxed structure and formation energy", "method": {"name": "r²SCAN", "program": "dft", "known_error": "On compounds other than oxides and halides in our tests, it missed measured formation enthalpies by 0.06 eV per atom and volumes by 1.6% on average. Its competing phases and elements may have used any of our builds. Put on one zero, their energies agreed within 0.13 meV per atom in nine of ten, but about one magnetic run in fifty ended in another state."}, "notes": ["A learned potential took the relaxation's first steps, and DFT finished it. No distortion of lower symmetry was looked for, except any that an order of spins or orbitals brings, so the crystal may be unstable against one.", "The values with spin–orbit coupling rest on a further run, with no atom moved and the spins started along c. All the others leave it out.", "The hull is built from a list of measured and predicted phases of these elements, in the same method. Most of those were relaxed by a learned potential and then loosely by DFT, which in a few left the potential's cell as it was.", "In our tests the cohesive energies of 22 transition metals missed by 0.4 eV per atom on average, and a compound carries its elements' errors in proportion.", "The states at the Fermi level are averaged over about 0.1 eV.", "A label such as O1 counts that element's sites, in the structure's order.", "Our list of phases has no other structure of this formula, so none was compared.", "r²SCAN can choose the wrong magnetic order in a metal."], "structure": {"cell": {"a": 3.986, "c": 8.051}, "sites": [["Gd", "2g", 0, 0.5, 0.3625], ["Ru", "1a", 0, 0, 0], ["Os", "1b", 0.5, 0.5, 0], ["P", "2g", 0, 0.5, 0.8516], ["O", "1c", 0.5, 0.5, 0.5], ["O", "1d", 0, 0, 0.5]], "relaxed_in": "r²SCAN", "before_relaxation": {"source": "a calculated one from the Open Quantum Materials Database", "space_group": "P-4m2", "cell": {"a": 3.994, "c": 8.005}, "sites": [["Gd", "2g", 0, 0.5, 0.3626], ["Ru", "1a", 0, 0, 0], ["Os", "1b", 0.5, 0.5, 0], ["P", "2g", 0, 0.5, 0.8476], ["O", "1c", 0.5, 0.5, 0.5], ["O", "1d", 0, 0, 0.5]]}}, "values": {"formation_energy_eV_per_atom": -2.115, "energy_above_hull_meV_per_atom": 0, "cohesive_energy_eV_per_atom": 6.48, "band_gap_eV": 0.0, "states_at_fermi_level_per_eV_per_atom": 0.23, "unenhanced_sommerfeld_coefficient_mJ_per_K2_per_mol_of_atoms": 0.55, "density_g_per_cm3": 9.08, "volume_Å3_per_atom": 15.99, "magnetic_order": "antiferromagnetic", "kind_of_order_is_decided_in_this_method": true, "net_moment_μB_per_formula_unit": 0.0, "formation_energy_with_spin_orbit_eV_per_atom": -2.108, "band_gap_with_spin_orbit_eV": 0.0, "states_at_fermi_level_with_spin_orbit_per_eV_per_atom": 0.21, "dimensions_of_bonding": 3, "is_polar": false, "nearest_neighbours_Å": {"Gd–O": 2.28, "Os–P": 2.32, "Ru–P": 2.32}, "neighbours": {"Gd": "4 O at 2.28 Å and 4 P at 3.30 Å [1 more P at 3.94 Å]", "Ru": "4 P at 2.32 Å and 4 Os at 2.82 Å [RuP₄ tetrahedron, angles 105 to 118°]", "Os": "4 P at 2.32 Å and 4 Ru at 2.82 Å [OsP₄ tetrahedron, angles 105 to 118°]", "P": "2 Ru at 2.32 Å, 2 Os at 2.32 Å and 4 Gd at 3.30 Å", "O1": "4 Gd at 2.28 Å", "O2": "4 Gd at 2.28 Å"}, "shortest_distances_of_other_pairs_Å": {"Gd–Ru": 3.53, "Gd–Os": 3.53, "Gd–Gd": 3.58, "Ru–Ru": 3.99, "Os–Os": 3.99}, "lowest_mixture_of_other_formulas": [{"formula": "GdOsPO", "space_group": "P4/nmm", "share_of_atoms": 0.5, "formation_energy_eV_per_atom": -2.026, "structure_is_by_analogy": true}, {"formula": "GdRuPO", "space_group": "P4/nmm", "share_of_atoms": 0.5, "formation_energy_eV_per_atom": -2.198, "structure_is_by_analogy": true}], "energy_above_that_mixture_meV_per_atom": -4}, "notes_on_the_results": {"notes": ["Through its 4 P and 4 O, Gd shares faces with 4 Gd, edges with 4 Gd, 2 Ru and 2 Os, and corners with 4 Gd, 4 Ru and 4 Os. Through its 4 P, Ru shares edges with 4 Gd and 4 Os, and corners with 8 Gd and 4 Ru (Ru–P–Ru 118°). Through its 4 P, Os shares edges with 4 Gd and 4 Ru, and corners with 8 Gd and 4 Os (Os–P–Os 118°).", "The formation energy is relative to ferromagnetic hcp Gd, hcp Ru, hcp Os, black P (measured enthalpies usually start from red P or else from white P, which lies higher) and O₂ molecules.", "Its electrons could fill whole bands, but these overlap the next by at least 1.03 eV."]}, "run_times": {"relaxation_and_ground_state": ["The learned potential PET-OMat, first guess at the structure, which DFT may not use (8 atoms): 9 s on 4 vCPUs (AMD EPYC).", "r²SCAN single point, 5 runs (8 atoms, spin-polarised): from 24 s (64 k-points) to 64 s (648 k-points) on 4 vCPUs (Intel Xeon), summing to 3.5 min.", "r²SCAN single point, 6 runs (spin-polarised): from 14 s (8 atoms, 648 k-points) to 53 s (32 atoms, 96 k-points, light settings) on 16 vCPUs, summing to 3.2 min.", "r²SCAN relaxation, 3 runs (8 atoms, spin-polarised): from 16 s (294 k-points, 6 steps) to 44 s (648 k-points, 5 steps) on 16 vCPUs (Intel Xeon), summing to 1.7 min.", "r²SCAN single point with band energies (8 atoms, 648 k-points, bands at 290 k-points, spin-polarised): 35 s on 16 vCPUs (Intel Xeon).", "r²SCAN single point with density of states (8 atoms, 144 k-points, 1,152-point k-mesh for the density of states, spin-polarised): 31 s on 16 vCPUs (Intel Xeon).", "r²SCAN+SOC single point with density of states (8 atoms, 144 k-points, 1,152-point k-mesh for the density of states): 2.3 min on 16 vCPUs (Intel Xeon).", "Together these used 2.5 vCPU-hours."]}}